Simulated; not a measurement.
{"formula": "YCr2MoO6", "space_group": "R3", "property": "electric field gradients and quadrupole couplings", "method": {"name": "r²SCAN+U (U = 1 eV on Cr and 2.7 eV on Mo)", "program": "our DFT code", "known_error": "In our tests on 74 crystals, none a known magnet or with a U, 83 quadrupole couplings lay typically 10% from the measured ones, but small ones can be far off, and in four salts with nearly degenerate d orbitals Fe's Mössbauer splittings were mostly 1.6 to 3 times too large."}, "notes": ["The gradients are for atoms at rest. Vzz is the tensor's principal value of largest size. A coupling is the size of eQVzz/h, for the isotope's tabulated quadrupole moment Q (Stone, IAEA, INDC(NDS)-0833, 2021). A site's number counts its element's sites in the structure's order.", "The gradients are those of the magnetic state, whose order, uneven filling of the orbitals or slight distortion can give a site a gradient or an asymmetry that the structure's symmetry forbids. Where it makes a site's atoms differ, the largest is given. An NQR line leaves out the hyperfine field of that order, which would split it.", "The remaining notes are on the crystal's structure and ground state.", "In r²SCAN+U, our DFT code puts Mo₂O₃, of which our lists have no measured sample, 0.2 eV per Mo below a mixture of Mo and MoO₂, with the metal at its fitted energy. VASP, whose U acts on other orbitals, puts it 0.1 eV above. So the energy of a reaction in which trivalent Mo changes its valence is unsure by a few tenths of an eV per Mo, which can bear on the energy above the hull.", "The gap in r²SCAN+U may be too narrow, but a U on Mo or W can also open a gap in a crystal that is really a metal.", "r²SCAN+U can choose the wrong magnetic order, or give one to a crystal that really has none."], "caution": "Some of these results are doubtful; see the notes after them.", "structure": {"cell": {"a": 5.306, "c": 13.758}, "sites": [["Y", "3a", 0, 0, 0], ["Cr", "3a", 0, 0, 0.2168], ["Cr", "3a", 0, 0, 0.7237], ["Mo", "3a", 0, 0, 0.5196], ["O", "9b", 0.0521, 0.3461, 0.7934], ["O", "9b", 0.0736, 0.7229, 0.291]], "relaxed_in": "r²SCAN+U (U = 1 eV on Cr and 2.7 eV on Mo)", "starting_structure": "a calculated one from the Alexandria database"}, "values": {"sites": {"Y": {"Vzz_1e21_V_per_m2": 10.3, "asymmetry": 0.0}, "Cr1": {"Vzz_1e21_V_per_m2": 0.155, "asymmetry": 0.0, "isotope": "53Cr", "quadrupole_coupling_size_MHz": 0.564, "highest_NQR_line_MHz": 0.282}, "Cr2": {"Vzz_1e21_V_per_m2": 0.111, "asymmetry": 0.0, "isotope": "53Cr", "quadrupole_coupling_size_MHz": 0.403, "highest_NQR_line_MHz": 0.202}, "Mo": {"Vzz_1e21_V_per_m2": 1.33, "asymmetry": 0.0, "isotope": "95Mo", "quadrupole_coupling_size_MHz": 0.709, "highest_NQR_line_MHz": 0.213}, "O1": {"Vzz_1e21_V_per_m2": -4.28, "asymmetry": 0.75, "Vzz_axis": "at 84° to its shortest bond (to Cr)", "isotope": "17O", "quadrupole_coupling_size_MHz": 2.65, "highest_NQR_line_MHz": 0.731}, "O2": {"Vzz_1e21_V_per_m2": -4.38, "asymmetry": 0.86, "Vzz_axis": "at 75° to its shortest bond (to Cr)", "isotope": "17O", "quadrupole_coupling_size_MHz": 2.71, "highest_NQR_line_MHz": 0.733}}}, "ground_state": {"method": "r²SCAN+U", "program": "our DFT code", "energy_above_hull_meV_per_atom": 78, "magnetic_order": "ferrimagnetic"}, "notes_on_the_results": {"notes": ["By Löwdin's projections, O1's p orbital along the axis of Vzz holds 1.75 electrons, and the two across it 1.65 each on average; O2's p orbital along the axis of Vzz holds 1.74 electrons, and the two across it 1.65 each on average. These counts move charge from anions to cations, so they compare only between sites with like neighbours, and to about 0.03 electron. In our tests an imbalance of under 0.2 electron followed the gradient poorly.", "Where the asymmetry is near 1, Vzz's sign and axis say little."]}, "run_times": {"this_property": ["Our DFT code, r²SCAN+U single point with electric field gradients (10 atoms, 7×7×7 k-mesh, spin-polarised): 49 s on 4 vCPUs (AMD EPYC).", "Our DFT code, r²SCAN+U single point (10 atoms, 7×7×7 k-mesh, spin-polarised): 56 s on 4 vCPUs (AMD EPYC).", "Together these used 7.0 vCPU-minutes."]}}